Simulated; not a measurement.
{"formula": "Li4TlSbO6", "space_group": "C2/m", "property": "spin–orbit splittings at the band edges", "method": {"name": "r²SCAN with spin–orbit coupling", "program": "dft", "known_error": "In our tests on 11 semiconductors with no atom heavier than tellurium, r²SCAN's split-off energies were typically 5% under the measured ones (in Carrier and Wei, arXiv:cond-mat/0403409), while its gaps are usually too narrow, and its spin splittings have had only one test against measurement (Sakano et al., arXiv:1205.3005)."}, "notes": ["The bands, and so the gap, were made self-consistent with spin–orbit coupling, with no atom moved.", "The crystal has an inversion, which with time reversal keeps every level twofold, so no band's spins are split.", "Coordinates of k are in the reciprocal axes of the conventional cell.", "The remaining notes are on the crystal's structure and ground state.", "The gap in r²SCAN is typically 20 to 30% too narrow, by our tests."], "structure": {"cell": {"a": 5.308, "b": 9.141, "c": 5.262, "beta": 107.08}, "sites": [["Li", "4g", 0, 0.3401, 0], ["Li", "4h", 0, 0.1709, 0.5], ["Tl", "2a", 0, 0, 0], ["Sb", "2d", 0, 0.5, 0.5], ["O", "4i", 0.2664, 0, 0.7307], ["O", "8j", 0.2211, 0.3441, 0.7315]], "relaxed_in": "r²SCAN", "starting_structure": "a calculated one, made by putting other elements into a structure from the Materials Project or the Crystallography Open Database and relaxing it with the learned potential PET-OMat"}, "values": {"r²SCAN_gap_without_the_coupling_eV": 1.93, "r²SCAN_gap_with_the_coupling_eV": 1.93, "valence_top_at": "zone-boundary point k = (0, 1, 0)", "conduction_bottom_at": "Γ", "valence_spin_splitting_meV": 0, "valence_spin_splitting_coefficient_α_eV_Å": 0, "conduction_spin_splitting_meV": 0, "conduction_spin_splitting_coefficient_α_eV_Å": 0}, "ground_state": {"method": "r²SCAN", "program": "dft", "energy_above_hull_meV_per_atom": 20, "magnetic_order": "none"}, "notes_on_the_results": {"notes": ["Without the coupling, neither edge is a threefold level that lies clear of the other bands, so no split-off energy is given."]}, "run_times": {"this_property": ["r²SCAN+SOC single point with band energies (12 atoms, 80 k-points, with a search for the band edges over many further k-points): 11 s on 16 vCPUs (Intel Xeon)."]}}